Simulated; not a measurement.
{"material": "amorphous Ti₀.₈Tb₀.₂O₁.₃₈N₀.₃₅ on 4H-SiC", "family": "amorphous insulators on GaN and silicon carbide", "design": {"channel": "4H-SiC", "host": "Ti", "guest": "Tb", "share": 0.2, "nitrogen": 0.2}, "what": "one periodic stack of amorphous Ti₀.₈Tb₀.₂O₁.₃₈N₀.₃₅ and 4H-SiC(0001), with two interfaces", "formula": "Tb7Ti29C120H24N15O58Si120", "method": "Quenched from the melt with the learned potential PET-MAD, and partly relaxed in r²SCAN (our DFT code) with the channel's inner planes held. The barriers use this stack's line-up, HSE06 edges for the channel, and dielectric-dependent PBE0 edges for the vibrating glass. The channel is two mirrored halves, whose backs are capped with hydrogen and face each other across a gap.", "check_against_measurements": {"summary": "Barriers for holes were compared with 18 photoemission values from three groups, mostly of simple oxides on GaN. A change of insulator within one group's values was 0.63 eV off, against 1.03 eV for predicting no change, but among the metal oxides alone it was hardly better than predicting no change. Barriers for electrons failed the same check (1.6 eV off, no better than no change), and oxynitrides, the interface's own dipole and the other properties are unchecked.", "properties": {"barrier for holes": {"bar": "missed, with an error in a change of 0.63 eV, where 0.5 was allowed and predicting no change gives 1.03", "least_change_taken_as_resolved": "0.65 eV"}}, "failed": {"barrier for electrons": "an error in a change of 1.63 eV, against a bar of 0.50 and 1.60 for predicting no change"}}, "known_limit": "Against 12 measured cases on GaN and SiC, ten of this method's conduction edges were within about 0.8 eV, as often high as low. MgO's was about 3 eV too low, and that of an oxide of Al and Ti 1.5 eV too high. So a change in the barrier for electrons between insulators was no better than predicting none. Where our DFT code holds a lanthanide's 4f shell in the core, it uses pslibrary's PAW files with an added f projector. That projector was set by agreement with VASP, so a repeat in VASP isn't wholly independent.", "caveats": ["The learned potential treated Tb as Y. DFT has Tb with its 4f shell in the core, so the edges leave out any 4f levels.", "By our own rule, a cell is partly crystallised if its cations' strongest Bragg peak is over half a perfect crystal's. Glassy ones have 0.15 to 0.4 of it, and some lie between.", "The hybrid's gaps of these glasses can miss those of real films by about 2 eV either way. Silica's is 9.9 eV against a measured 8.9 (Afanas'ev and Stesmans, 2000), and MgO's barriers on GaN are 2.3 eV for holes and 0.1 for electrons, against a measured 1.2 and 2.8 (Supardan and colleagues, 2019)."], "quench_ps": 13.8, "partly_crystallised": false, "strongest_bragg_peak_of_the_cations": 0.464, "barriers_ev": {"electrons": -0.697, "holes": 1.173}, "r2scan_gap_at_one_k_point_ev": 1.847, "largest_force_left_ev_angstrom": 0.227, "structure_from_learned_potential": {"lattice_angstrom": [[9.228, 5.328, 0.0], [-9.228, 5.328, 0.0], [0.0, 0.0, 43.06]], "sites_fractional": [["Si", 0.0025, 0.5029, 0.6359], ["Si", 0.1638, 0.8369, 0.6351], ["Si", 0.0028, 0.0059, 0.636], ["Si", 0.1713, 0.3401, 0.6375], ["Si", 0.3329, 0.6705, 0.6366], ["Si", 0.3369, 0.173, 0.6367], ["Si", 0.5034, 0.5045, 0.6366], ["Si", 0.6691, 0.8384, 0.6364], ["Si", 0.4977, 0.0006, 0.6383], ["Si", 0.6706, 0.3385, 0.6379], ["Si", 0.833, 0.6691, 0.6359], ["Si", 0.834, 0.1699, 0.6359], ["C", 0.167, 0.6705, 0.6216], ["C", 0.3336, 0.0037, 0.6223], ["C", 0.1706, 0.173, 0.6222], ["C", 0.3362, 0.5052, 0.6222], ["C", 0.5, 0.8363, 0.6227], ["C", 0.5034, 0.3375, 0.6222], ["C", 0.6671, 0.6705, 0.6217], ["C", 0.8352, 0.0039, 0.6212], ["C", 0.6644, 0.1677, 0.6228], ["C", 0.8359, 0.5029, 0.6218], ["C", 0.9991, 0.8368, 0.6215], ["C", 0.0032, 0.3364, 0.6219], ["Si", 0.1665, 0.6671, 0.5778], ["Si", 0.3338, 0.001, 0.5782], ["Si", 0.1674, 0.1681, 0.5782], ["Si", 0.3339, 0.5009, 0.5782], ["Si", 0.5, 0.834, 0.5784], ["Si", 0.5007, 0.3339, 0.5783], ["Si", 0.6664, 0.6672, 0.578], ["Si", 0.8336, 0.0006, 0.5778], ["Si", 0.6657, 0.1665, 0.5786], ["Si", 0.8336, 0.5001, 0.5781], ["Si", 0.9996, 0.8338, 0.5778], ["Si", 0.0007, 0.3336, 0.578], ["C", 0.1667, 0.5, 0.5635], ["C", 0.3333, 0.8333, 0.5635], ["C", 0.1667, 1.0, 0.5635], ["C", 0.3333, 0.3333, 0.5635], ["C", 0.5, 0.6667, 0.5635], ["C", 0.5, 0.1667, 0.5635], ["C", 0.6667, 0.5, 0.5635], ["C", 0.8333, 0.8333, 0.5635], ["C", 0.6667, 1.0, 0.5635], ["C", 0.8333, 0.3333, 0.5635], ["C", 0.0, 0.6667, 0.5635], ["C", 0.0, 0.1667, 0.5635], ["Si", 0.1667, 0.5, 0.5195], ["Si", 0.3333, 0.8333, 0.5195], ["Si", 0.1667, 1.0, 0.5195], ["Si", 0.3333, 0.3333, 0.5195], ["Si", 0.5, 0.6667, 0.5195], ["Si", 0.5, 0.1667, 0.5195], ["Si", 0.6667, 0.5, 0.5195], ["Si", 0.8333, 0.8333, 0.5195], ["Si", 0.6667, 1.0, 0.5195], ["Si", 0.8333, 0.3333, 0.5195], ["Si", 0.0, 0.6667, 0.5195], ["Si", 0.0, 0.1667, 0.5195], ["C", 0.1667, 0.6667, 0.5048], ["C", 0.3333, 0.0, 0.5048], ["C", 0.1667, 0.1667, 0.5048], ["C", 0.3333, 0.5, 0.5048], ["C", 0.5, 0.8333, 0.5048], ["C", 0.5, 0.3333, 0.5048], ["C", 0.6667, 0.6667, 0.5048], ["C", 0.8333, 0.0, 0.5048], ["C", 0.6667, 0.1667, 0.5048], ["C", 0.8333, 0.5, 0.5048], ["C", 0.0, 0.8333, 0.5048], ["C", 0.0, 0.3333, 0.5048], ["Si", 0.1667, 0.6667, 0.461], ["Si", 0.3333, 0.0, 0.461], ["Si", 0.1667, 0.1667, 0.461], ["Si", 0.3333, 0.5, 0.461], ["Si", 0.5, 0.8333, 0.461], ["Si", 0.5, 0.3333, 0.461], ["Si", 0.6667, 0.6667, 0.461], ["Si", 0.8333, 0.0, 0.461], ["Si", 0.6667, 0.1667, 0.461], ["Si", 0.8333, 0.5, 0.461], ["Si", 0.0, 0.8333, 0.461], ["Si", 0.0, 0.3333, 0.461], ["C", 1.0, 0.5, 0.4465], ["C", 0.1667, 0.8333, 0.4465], ["C", 0.0, 0.0, 0.4465], ["C", 0.1667, 0.3333, 0.4465], ["C", 0.3333, 0.6667, 0.4465], ["C", 0.3333, 0.1667, 0.4465], ["C", 0.5, 0.5, 0.4465], ["C", 0.6667, 0.8333, 0.4465], ["C", 0.5, 1.0, 0.4465], ["C", 0.6667, 0.3333, 0.4465], ["C", 0.8333, 0.6667, 0.4465], ["C", 0.8333, 0.1667, 0.4465], ["Si", 1.0, 0.5, 0.4025], ["Si", 0.1667, 0.8333, 0.4025], ["Si", 0.0, 0.0, 0.4025], ["Si", 0.1667, 0.3333, 0.4025], ["Si", 0.3333, 0.6667, 0.4025], ["Si", 0.3333, 0.1667, 0.4025], ["Si", 0.5, 0.5, 0.4025], ["Si", 0.6667, 0.8333, 0.4025], ["Si", 0.5, 1.0, 0.4025], ["Si", 0.6667, 0.3333, 0.4025], ["Si", 0.8333, 0.6667, 0.4025], ["Si", 0.8333, 0.1667, 0.4025], ["C", 0.1667, 0.6667, 0.3879], ["C", 0.3333, 0.0, 0.3879], ["C", 0.1667, 0.1667, 0.3879], ["C", 0.3333, 0.5, 0.3879], ["C", 0.5, 0.8333, 0.3879], ["C", 0.5, 0.3333, 0.3879], ["C", 0.6667, 0.6667, 0.3879], ["C", 0.8333, 0.0, 0.3879], ["C", 0.6667, 0.1667, 0.3879], ["C", 0.8333, 0.5, 0.3879], ["C", 0.0, 0.8333, 0.3879], ["C", 0.0, 0.3333, 0.3879], ["H", 0.1667, 0.6667, 0.363], ["H", 0.3333, 0.0, 0.363], ["H", 0.1667, 0.1667, 0.363], ["H", 0.3333, 0.5, 0.363], ["H", 0.5, 0.8333, 0.363], ["H", 0.5, 0.3333, 0.363], ["H", 0.6667, 0.6667, 0.363], ["H", 0.8333, 0.0, 0.363], ["H", 0.6667, 0.1667, 0.363], ["H", 0.8333, 0.5, 0.363], ["H", 0.0, 0.8333, 0.363], ["H", 0.0, 0.3333, 0.363], ["Si", 0.0001, 0.5039, 0.0], ["Si", 0.1654, 0.8358, 0.001], ["Si", 0.9966, 0.9997, 0.9988], ["Si", 0.1612, 0.33, 0.0008], ["Si", 0.3296, 0.6664, 0.9998], ["Si", 0.3305, 0.1684, 0.0015], ["Si", 0.4976, 0.5022, 0.9984], ["Si", 0.6648, 0.8373, 0.9998], ["Si", 0.4969, 0.9997, 0.9995], ["Si", 0.6687, 0.334, 0.9992], ["Si", 0.8295, 0.6639, 0.0001], ["Si", 0.8333, 0.1675, 0.0008], ["C", 0.166, 0.6695, 0.0151], ["C", 0.3314, 0.0013, 0.0153], ["C", 0.1627, 0.1652, 0.0152], ["C", 0.33, 0.4987, 0.0139], ["C", 0.4964, 0.833, 0.0144], ["C", 0.501, 0.336, 0.0134], ["C", 0.6644, 0.6676, 0.0141], ["C", 0.8331, 0.0015, 0.0149], ["C", 0.6654, 0.1665, 0.0142], ["C", 0.8321, 0.5, 0.0149], ["C", 0.9968, 0.8331, 0.0137], ["C", 0.9983, 0.3358, 0.0148], ["Si", 0.1668, 0.6673, 0.0586], ["Si", 0.333, 0.9999, 0.0587], ["Si", 0.1656, 0.1661, 0.0587], ["Si", 0.333, 0.4999, 0.0581], ["Si", 0.4992, 0.8332, 0.0582], ["Si", 0.5007, 0.3343, 0.058], ["Si", 0.6661, 0.6666, 0.058], ["Si", 0.8335, 0.0002, 0.0585], ["Si", 0.6664, 0.1666, 0.0583], ["Si", 0.833, 0.4999, 0.0585], ["Si", 0.9993, 0.8334, 0.0582], ["Si", 0.9997, 0.3339, 0.0586], ["C", 0.1667, 0.5, 0.073], ["C", 0.3333, 0.8333, 0.073], ["C", 0.1667, 1.0, 0.073], ["C", 0.3333, 0.3333, 0.073], ["C", 0.5, 0.6667, 0.073], ["C", 0.5, 0.1667, 0.073], ["C", 0.6667, 0.5, 0.073], ["C", 0.8333, 0.8333, 0.073], ["C", 0.6667, 1.0, 0.073], ["C", 0.8333, 0.3333, 0.073], ["C", 0.0, 0.6667, 0.073], ["C", 0.0, 0.1667, 0.073], ["Si", 0.1667, 0.5, 0.1169], ["Si", 0.3333, 0.8333, 0.1169], ["Si", 0.1667, 1.0, 0.1169], ["Si", 0.3333, 0.3333, 0.1169], ["Si", 0.5, 0.6667, 0.1169], ["Si", 0.5, 0.1667, 0.1169], ["Si", 0.6667, 0.5, 0.1169], ["Si", 0.8333, 0.8333, 0.1169], ["Si", 0.6667, 1.0, 0.1169], ["Si", 0.8333, 0.3333, 0.1169], ["Si", 0.0, 0.6667, 0.1169], ["Si", 0.0, 0.1667, 0.1169], ["C", 0.1667, 0.6667, 0.1316], ["C", 0.3333, 0.0, 0.1316], ["C", 0.1667, 0.1667, 0.1316], ["C", 0.3333, 0.5, 0.1316], ["C", 0.5, 0.8333, 0.1316], ["C", 0.5, 0.3333, 0.1316], ["C", 0.6667, 0.6667, 0.1316], ["C", 0.8333, 0.0, 0.1316], ["C", 0.6667, 0.1667, 0.1316], ["C", 0.8333, 0.5, 0.1316], ["C", 0.0, 0.8333, 0.1316], ["C", 0.0, 0.3333, 0.1316], ["Si", 0.1667, 0.6667, 0.1754], ["Si", 0.3333, 0.0, 0.1754], ["Si", 0.1667, 0.1667, 0.1754], ["Si", 0.3333, 0.5, 0.1754], ["Si", 0.5, 0.8333, 0.1754], ["Si", 0.5, 0.3333, 0.1754], ["Si", 0.6667, 0.6667, 0.1754], ["Si", 0.8333, 0.0, 0.1754], ["Si", 0.6667, 0.1667, 0.1754], ["Si", 0.8333, 0.5, 0.1754], ["Si", 0.0, 0.8333, 0.1754], ["Si", 0.0, 0.3333, 0.1754], ["C", 1.0, 0.5, 0.1899], ["C", 0.1667, 0.8333, 0.1899], ["C", 0.0, 0.0, 0.1899], ["C", 0.1667, 0.3333, 0.1899], ["C", 0.3333, 0.6667, 0.1899], ["C", 0.3333, 0.1667, 0.1899], ["C", 0.5, 0.5, 0.1899], ["C", 0.6667, 0.8333, 0.1899], ["C", 0.5, 1.0, 0.1899], ["C", 0.6667, 0.3333, 0.1899], ["C", 0.8333, 0.6667, 0.1899], ["C", 0.8333, 0.1667, 0.1899], ["Si", 1.0, 0.5, 0.2339], ["Si", 0.1667, 0.8333, 0.2339], ["Si", 0.0, 0.0, 0.2339], ["Si", 0.1667, 0.3333, 0.2339], ["Si", 0.3333, 0.6667, 0.2339], ["Si", 0.3333, 0.1667, 0.2339], ["Si", 0.5, 0.5, 0.2339], ["Si", 0.6667, 0.8333, 0.2339], ["Si", 0.5, 1.0, 0.2339], ["Si", 0.6667, 0.3333, 0.2339], ["Si", 0.8333, 0.6667, 0.2339], ["Si", 0.8333, 0.1667, 0.2339], ["C", 0.1667, 0.6667, 0.2485], ["C", 0.3333, 0.0, 0.2485], ["C", 0.1667, 0.1667, 0.2485], ["C", 0.3333, 0.5, 0.2485], ["C", 0.5, 0.8333, 0.2485], ["C", 0.5, 0.3333, 0.2485], ["C", 0.6667, 0.6667, 0.2485], ["C", 0.8333, 0.0, 0.2485], ["C", 0.6667, 0.1667, 0.2485], ["C", 0.8333, 0.5, 0.2485], ["C", 0.0, 0.8333, 0.2485], ["C", 0.0, 0.3333, 0.2485], ["H", 0.1667, 0.6667, 0.2734], ["H", 0.3333, 0.0, 0.2734], ["H", 0.1667, 0.1667, 0.2734], ["H", 0.3333, 0.5, 0.2734], ["H", 0.5, 0.8333, 0.2734], ["H", 0.5, 0.3333, 0.2734], ["H", 0.6667, 0.6667, 0.2734], ["H", 0.8333, 0.0, 0.2734], ["H", 0.6667, 0.1667, 0.2734], ["H", 0.8333, 0.5, 0.2734], ["H", 0.0, 0.8333, 0.2734], ["H", 0.0, 0.3333, 0.2734], ["O", 0.9756, 0.2157, 0.7903], ["O", 0.3093, 0.6557, 0.9616], ["O", 0.006, 0.7228, 0.7773], ["Ti", 0.2913, 0.8278, 0.6995], ["O", 0.4727, 0.6833, 0.7822], ["O", 0.8205, 0.6609, 0.6733], ["O", 0.8282, 0.563, 0.7347], ["O", 0.1728, 0.8438, 0.9616], ["O", 0.5898, 0.9193, 0.8314], ["O", 0.8766, 0.8078, 0.9041], ["Ti", 0.0478, 0.9313, 0.9226], ["Ti", 0.8594, 0.7516, 0.755], ["O", 0.2169, 0.1871, 0.7245], ["O", 0.2994, 0.9744, 0.7228], ["Ti", 0.0171, 0.4668, 0.8872], ["O", 0.0738, 0.3227, 0.9052], ["Tb", 0.6764, 0.3935, 0.7735], ["Ti", 0.35, 0.3579, 0.7049], ["O", 0.3408, 0.1816, 0.6753], ["O", 0.9971, 0.8896, 0.7309], ["O", 0.1462, 0.1939, 0.839], ["N", 0.1409, 0.5821, 0.7985], ["Ti", 0.8719, 0.6745, 0.8722], ["O", 0.384, 0.3865, 0.7894], ["Ti", 0.841, 0.3335, 0.6963], ["Ti", 0.9433, 0.411, 0.8198], ["N", 0.8914, 0.5027, 0.8522], ["O", 0.364, 0.3429, 0.8858], ["N", 0.4742, 0.1731, 0.7834], ["Ti", 0.1568, 0.6703, 0.9395], ["N", 0.1022, 0.1024, 0.9016], ["O", 0.4663, 0.1647, 0.9098], ["Ti", 0.3491, 0.2031, 0.8089], ["O", 0.8454, 0.3613, 0.9093], ["O", 0.3204, 0.1637, 0.9636], ["Ti", 0.0051, 0.0768, 0.8069], ["O", 0.6992, 0.7073, 0.7276], ["N", 0.221, 0.602, 0.9028], ["Ti", 0.8432, 0.1962, 0.7582], ["O", 0.4211, 0.6066, 0.8421], ["Tb", 0.6721, 0.1422, 0.9269], ["O", 0.8644, 0.0749, 0.7334], ["Ti", 0.8413, 0.0083, 0.6934], ["O", 0.2218, 0.9442, 0.9069], ["Ti", 0.8234, 0.4991, 0.9339], ["O", 0.545, 0.8845, 0.8937], ["Ti", 0.0494, 0.5875, 0.7611], ["O", 0.1642, 0.0561, 0.7937], ["O", 0.3251, 0.4917, 0.7288], ["Ti", 0.5455, 0.0632, 0.8023], ["O", 0.4891, 0.6138, 0.8984], ["O", 0.6695, 0.5976, 0.7823], ["Tb", 0.3018, 0.449, 0.9262], ["O", 0.8199, 0.6485, 0.9617], ["N", 0.8344, 0.1722, 0.676], ["Ti", 0.6911, 0.0085, 0.8667], ["O", 0.7206, 0.2503, 0.7325], ["O", 0.1588, 0.8413, 0.6738], ["O", 0.4738, 0.9866, 0.6769], ["N", 0.5169, 0.3971, 0.7298], ["O", 0.3702, 0.8764, 0.7942], ["Ti", 0.3102, 0.1353, 0.8825], ["Tb", 0.5045, 0.1747, 0.7112], ["Ti", 0.3868, 0.7142, 0.8776], ["O", 0.8912, 0.4082, 0.7765], ["O", 0.8721, 0.0315, 0.8444], ["O", 0.0096, 0.4937, 0.6744], ["O", 0.2897, 0.7557, 0.8481], ["O", 0.0081, 0.3907, 0.7282], ["O", 0.8352, 0.0812, 0.9029], ["O", 0.1439, 0.3112, 0.9628], ["Ti", 0.9851, 0.1568, 0.936], ["O", 0.1955, 0.3657, 0.6756], ["Tb", 0.1689, 0.8606, 0.8162], ["O", 0.5486, 0.3796, 0.8405], ["Tb", 0.672, 0.6992, 0.9312], ["N", 0.0073, 0.015, 0.6757], ["O", 0.5081, 0.4996, 0.6749], ["Ti", 0.3553, 0.0385, 0.9415], ["N", 0.4896, 0.0062, 0.9601], ["Ti", 0.4751, 0.5262, 0.7624], ["O", 0.3149, 0.6756, 0.6748], ["O", 0.6997, 0.6614, 0.8542], ["Tb", 0.673, 0.7734, 0.8133], ["Ti", 0.6909, 0.5582, 0.7047], ["O", 0.8436, 0.1689, 0.9624], ["O", 0.9963, 0.6373, 0.9074], ["Ti", 0.1745, 0.5123, 0.7061], ["Ti", 0.6895, 0.3334, 0.8548], ["O", 0.8732, 0.8933, 0.7878], ["O", 0.681, 0.8564, 0.6742], ["N", 0.0062, 0.5254, 0.9604], ["N", 0.9945, 0.0048, 0.9585], ["O", 0.0204, 0.3525, 0.8521], ["O", 0.6653, 0.8459, 0.9626], ["N", 0.3411, 0.0849, 0.8439], ["O", 0.6719, 0.059, 0.7752], ["N", 0.1967, 0.6737, 0.7283], ["Ti", 0.3358, 0.6977, 0.8087], ["Ti", 0.0268, 0.1789, 0.8704], ["O", 0.4916, 0.5102, 0.9604], ["O", 0.9998, 0.811, 0.849], ["O", 0.6903, 0.3396, 0.9609], ["O", 0.7082, 0.5176, 0.9041], ["Ti", 0.1432, 0.0133, 0.7061], ["Ti", 0.502, 0.5065, 0.8632], ["N", 0.7247, 0.2685, 0.8192], ["O", 0.6591, 0.155, 0.8734], ["N", 0.6858, 0.347, 0.6778]]}, "structure_after_r2scan": {"lattice_angstrom": [[9.228, 5.328, 0.0], [-9.228, 5.328, 0.0], [0.0, 0.0, 43.06]], "sites_fractional": [["Si", 0.0028, 0.5, 0.636], ["Si", 0.1633, 0.8332, 0.6351], ["Si", 0.0034, 0.0029, 0.6359], ["Si", 0.1715, 0.3367, 0.6371], ["Si", 0.333, 0.6671, 0.6361], ["Si", 0.3367, 0.169, 0.6368], ["Si", 0.5029, 0.5005, 0.6365], ["Si", 0.6692, 0.8356, 0.6368], ["Si", 0.4967, 0.9965, 0.6381], ["Si", 0.671, 0.3354, 0.6383], ["Si", 0.8323, 0.6659, 0.6361], ["Si", 0.8348, 0.1685, 0.6357], ["C", 0.167, 0.6678, 0.6216], ["C", 0.3331, 0.0003, 0.6224], ["C", 0.1709, 0.1701, 0.6222], ["C", 0.3364, 0.5024, 0.6222], ["C", 0.5006, 0.8335, 0.6228], ["C", 0.5035, 0.3341, 0.6223], ["C", 0.6668, 0.6681, 0.622], ["C", 0.8352, 0.0017, 0.6215], ["C", 0.6643, 0.165, 0.6231], ["C", 0.836, 0.5006, 0.622], ["C", 0.9986, 0.8334, 0.6216], ["C", 0.0035, 0.3343, 0.6217], ["Si", 0.1663, 0.6666, 0.5778], ["Si", 0.3336, 0.0004, 0.5782], ["Si", 0.1675, 0.1676, 0.5782], ["Si", 0.334, 0.5004, 0.5781], ["Si", 0.5002, 0.8334, 0.5784], ["Si", 0.5009, 0.3333, 0.5784], ["Si", 0.6663, 0.6669, 0.5781], ["Si", 0.8336, 0.0003, 0.5779], ["Si", 0.6655, 0.1661, 0.5786], ["Si", 0.8336, 0.4997, 0.5782], ["Si", 0.9994, 0.8331, 0.5778], ["Si", 0.0008, 0.3333, 0.578], ["C", 0.1667, 0.5, 0.5635], ["C", 0.3333, 0.8333, 0.5635], ["C", 0.1667, 1.0, 0.5635], ["C", 0.3333, 0.3333, 0.5635], ["C", 0.5, 0.6667, 0.5635], ["C", 0.5, 0.1667, 0.5635], ["C", 0.6667, 0.5, 0.5635], ["C", 0.8333, 0.8333, 0.5635], ["C", 0.6667, 1.0, 0.5635], ["C", 0.8333, 0.3333, 0.5635], ["C", 0.0, 0.6667, 0.5635], ["C", 0.0, 0.1667, 0.5635], ["Si", 0.1667, 0.5, 0.5195], ["Si", 0.3333, 0.8333, 0.5195], ["Si", 0.1667, 1.0, 0.5195], ["Si", 0.3333, 0.3333, 0.5195], ["Si", 0.5, 0.6667, 0.5195], ["Si", 0.5, 0.1667, 0.5195], ["Si", 0.6667, 0.5, 0.5195], ["Si", 0.8333, 0.8333, 0.5195], ["Si", 0.6667, 1.0, 0.5195], ["Si", 0.8333, 0.3333, 0.5195], ["Si", 0.0, 0.6667, 0.5195], ["Si", 0.0, 0.1667, 0.5195], ["C", 0.1667, 0.6667, 0.5048], ["C", 0.3333, 0.0, 0.5048], ["C", 0.1667, 0.1667, 0.5048], ["C", 0.3333, 0.5, 0.5048], ["C", 0.5, 0.8333, 0.5048], ["C", 0.5, 0.3333, 0.5048], ["C", 0.6667, 0.6667, 0.5048], ["C", 0.8333, 0.0, 0.5048], ["C", 0.6667, 0.1667, 0.5048], ["C", 0.8333, 0.5, 0.5048], ["C", 0.0, 0.8333, 0.5048], ["C", 0.0, 0.3333, 0.5048], ["Si", 0.1667, 0.6667, 0.461], ["Si", 0.3333, 0.0, 0.461], ["Si", 0.1667, 0.1667, 0.461], ["Si", 0.3333, 0.5, 0.461], ["Si", 0.5, 0.8333, 0.461], ["Si", 0.5, 0.3333, 0.461], ["Si", 0.6667, 0.6667, 0.461], ["Si", 0.8333, 0.0, 0.461], ["Si", 0.6667, 0.1667, 0.461], ["Si", 0.8333, 0.5, 0.461], ["Si", 0.0, 0.8333, 0.461], ["Si", 0.0, 0.3333, 0.461], ["C", 1.0, 0.5, 0.4465], ["C", 0.1667, 0.8333, 0.4465], ["C", 0.0, 0.0, 0.4465], ["C", 0.1667, 0.3333, 0.4465], ["C", 0.3333, 0.6667, 0.4465], ["C", 0.3333, 0.1667, 0.4465], ["C", 0.5, 0.5, 0.4465], ["C", 0.6667, 0.8333, 0.4465], ["C", 0.5, 1.0, 0.4465], ["C", 0.6667, 0.3333, 0.4465], ["C", 0.8333, 0.6667, 0.4465], ["C", 0.8333, 0.1667, 0.4465], ["Si", 1.0, 0.5, 0.4025], ["Si", 0.1667, 0.8333, 0.4025], ["Si", 0.0, 0.0, 0.4025], ["Si", 0.1667, 0.3333, 0.4025], ["Si", 0.3333, 0.6667, 0.4025], ["Si", 0.3333, 0.1667, 0.4025], ["Si", 0.5, 0.5, 0.4025], ["Si", 0.6667, 0.8333, 0.4025], ["Si", 0.5, 1.0, 0.4025], ["Si", 0.6667, 0.3333, 0.4025], ["Si", 0.8333, 0.6667, 0.4025], ["Si", 0.8333, 0.1667, 0.4025], ["C", 0.1667, 0.6667, 0.3879], ["C", 0.3333, 0.0, 0.3879], ["C", 0.1667, 0.1667, 0.3879], ["C", 0.3333, 0.5, 0.3879], ["C", 0.5, 0.8333, 0.3879], ["C", 0.5, 0.3333, 0.3879], ["C", 0.6667, 0.6667, 0.3879], ["C", 0.8333, 0.0, 0.3879], ["C", 0.6667, 0.1667, 0.3879], ["C", 0.8333, 0.5, 0.3879], ["C", 0.0, 0.8333, 0.3879], ["C", 0.0, 0.3333, 0.3879], ["H", 0.1667, 0.6667, 0.363], ["H", 0.3333, 0.0, 0.363], ["H", 0.1667, 0.1667, 0.363], ["H", 0.3333, 0.5, 0.363], ["H", 0.5, 0.8333, 0.363], ["H", 0.5, 0.3333, 0.363], ["H", 0.6667, 0.6667, 0.363], ["H", 0.8333, 0.0, 0.363], ["H", 0.6667, 0.1667, 0.363], ["H", 0.8333, 0.5, 0.363], ["H", 0.0, 0.8333, 0.363], ["H", 0.0, 0.3333, 0.363], ["Si", 0.0009, 0.5023, 0.0001], ["Si", 0.1641, 0.8332, 0.0006], ["Si", 0.996, 0.9959, 0.9994], ["Si", 0.1621, 0.3283, 0.0004], ["Si", 0.3303, 0.6672, 0.9999], ["Si", 0.3316, 0.1681, 0.0008], ["Si", 0.4985, 0.5, 0.9982], ["Si", 0.6643, 0.8334, 0.9993], ["Si", 0.497, 0.997, 0.9999], ["Si", 0.6691, 0.3308, 0.9992], ["Si", 0.8284, 0.6609, 0.9994], ["Si", 0.8338, 0.1643, 0.0012], ["C", 0.1659, 0.6684, 0.0152], ["C", 0.3308, 0.0002, 0.0146], ["C", 0.1639, 0.1636, 0.0149], ["C", 0.3306, 0.4981, 0.0133], ["C", 0.4976, 0.8316, 0.0145], ["C", 0.5015, 0.3339, 0.0132], ["C", 0.6645, 0.6653, 0.0138], ["C", 0.8321, 0.9981, 0.0149], ["C", 0.6659, 0.1641, 0.0142], ["C", 0.8319, 0.4979, 0.0146], ["C", 0.9959, 0.8294, 0.0137], ["C", 0.999, 0.3336, 0.0145], ["Si", 0.1665, 0.6671, 0.0587], ["Si", 0.3327, 0.9997, 0.0585], ["Si", 0.1658, 0.1658, 0.0585], ["Si", 0.333, 0.4997, 0.0579], ["Si", 0.4995, 0.8329, 0.0582], ["Si", 0.5008, 0.3339, 0.0579], ["Si", 0.6661, 0.6662, 0.0579], ["Si", 0.8331, 0.9994, 0.0585], ["Si", 0.6665, 0.1661, 0.0583], ["Si", 0.833, 0.4996, 0.0583], ["Si", 0.9989, 0.8325, 0.0582], ["Si", 0.9999, 0.3336, 0.0585], ["C", 0.1667, 0.5, 0.073], ["C", 0.3333, 0.8333, 0.073], ["C", 0.1667, 1.0, 0.073], ["C", 0.3333, 0.3333, 0.073], ["C", 0.5, 0.6667, 0.073], ["C", 0.5, 0.1667, 0.073], ["C", 0.6667, 0.5, 0.073], ["C", 0.8333, 0.8333, 0.073], ["C", 0.6667, 1.0, 0.073], ["C", 0.8333, 0.3333, 0.073], ["C", 0.0, 0.6667, 0.073], ["C", 0.0, 0.1667, 0.073], ["Si", 0.1667, 0.5, 0.1169], ["Si", 0.3333, 0.8333, 0.1169], ["Si", 0.1667, 1.0, 0.1169], ["Si", 0.3333, 0.3333, 0.1169], ["Si", 0.5, 0.6667, 0.1169], ["Si", 0.5, 0.1667, 0.1169], ["Si", 0.6667, 0.5, 0.1169], ["Si", 0.8333, 0.8333, 0.1169], ["Si", 0.6667, 1.0, 0.1169], ["Si", 0.8333, 0.3333, 0.1169], ["Si", 0.0, 0.6667, 0.1169], ["Si", 0.0, 0.1667, 0.1169], ["C", 0.1667, 0.6667, 0.1316], ["C", 0.3333, 0.0, 0.1316], ["C", 0.1667, 0.1667, 0.1316], ["C", 0.3333, 0.5, 0.1316], ["C", 0.5, 0.8333, 0.1316], ["C", 0.5, 0.3333, 0.1316], ["C", 0.6667, 0.6667, 0.1316], ["C", 0.8333, 0.0, 0.1316], ["C", 0.6667, 0.1667, 0.1316], ["C", 0.8333, 0.5, 0.1316], ["C", 0.0, 0.8333, 0.1316], ["C", 0.0, 0.3333, 0.1316], ["Si", 0.1667, 0.6667, 0.1754], ["Si", 0.3333, 0.0, 0.1754], ["Si", 0.1667, 0.1667, 0.1754], ["Si", 0.3333, 0.5, 0.1754], ["Si", 0.5, 0.8333, 0.1754], ["Si", 0.5, 0.3333, 0.1754], ["Si", 0.6667, 0.6667, 0.1754], ["Si", 0.8333, 0.0, 0.1754], ["Si", 0.6667, 0.1667, 0.1754], ["Si", 0.8333, 0.5, 0.1754], ["Si", 0.0, 0.8333, 0.1754], ["Si", 0.0, 0.3333, 0.1754], ["C", 1.0, 0.5, 0.1899], ["C", 0.1667, 0.8333, 0.1899], ["C", 0.0, 0.0, 0.1899], ["C", 0.1667, 0.3333, 0.1899], ["C", 0.3333, 0.6667, 0.1899], ["C", 0.3333, 0.1667, 0.1899], ["C", 0.5, 0.5, 0.1899], ["C", 0.6667, 0.8333, 0.1899], ["C", 0.5, 1.0, 0.1899], ["C", 0.6667, 0.3333, 0.1899], ["C", 0.8333, 0.6667, 0.1899], ["C", 0.8333, 0.1667, 0.1899], ["Si", 1.0, 0.5, 0.2339], ["Si", 0.1667, 0.8333, 0.2339], ["Si", 0.0, 0.0, 0.2339], ["Si", 0.1667, 0.3333, 0.2339], ["Si", 0.3333, 0.6667, 0.2339], ["Si", 0.3333, 0.1667, 0.2339], ["Si", 0.5, 0.5, 0.2339], ["Si", 0.6667, 0.8333, 0.2339], ["Si", 0.5, 1.0, 0.2339], ["Si", 0.6667, 0.3333, 0.2339], ["Si", 0.8333, 0.6667, 0.2339], ["Si", 0.8333, 0.1667, 0.2339], ["C", 0.1667, 0.6667, 0.2485], ["C", 0.3333, 0.0, 0.2485], ["C", 0.1667, 0.1667, 0.2485], ["C", 0.3333, 0.5, 0.2485], ["C", 0.5, 0.8333, 0.2485], ["C", 0.5, 0.3333, 0.2485], ["C", 0.6667, 0.6667, 0.2485], ["C", 0.8333, 0.0, 0.2485], ["C", 0.6667, 0.1667, 0.2485], ["C", 0.8333, 0.5, 0.2485], ["C", 0.0, 0.8333, 0.2485], ["C", 0.0, 0.3333, 0.2485], ["H", 0.1667, 0.6667, 0.2734], ["H", 0.3333, 0.0, 0.2734], ["H", 0.1667, 0.1667, 0.2734], ["H", 0.3333, 0.5, 0.2734], ["H", 0.5, 0.8333, 0.2734], ["H", 0.5, 0.3333, 0.2734], ["H", 0.6667, 0.6667, 0.2734], ["H", 0.8333, 0.0, 0.2734], ["H", 0.6667, 0.1667, 0.2734], ["H", 0.8333, 0.5, 0.2734], ["H", 0.0, 0.8333, 0.2734], ["H", 0.0, 0.3333, 0.2734], ["O", 0.971, 0.1948, 0.7926], ["O", 0.3127, 0.6711, 0.9621], ["O", 0.0077, 0.7003, 0.7754], ["Ti", 0.2894, 0.8176, 0.6991], ["O", 0.4788, 0.6623, 0.7821], ["O", 0.8166, 0.6546, 0.6736], ["O", 0.8268, 0.5417, 0.7337], ["O", 0.1684, 0.8421, 0.9609], ["O", 0.589, 0.8986, 0.8313], ["O", 0.884, 0.7963, 0.9032], ["Ti", 0.0483, 0.9138, 0.9243], ["Ti", 0.8584, 0.7232, 0.7545], ["O", 0.2089, 0.1721, 0.7245], ["O", 0.2925, 0.9615, 0.7228], ["Ti", 0.0177, 0.4398, 0.8876], ["O", 0.0854, 0.303, 0.9049], ["Tb", 0.6757, 0.3756, 0.7762], ["Ti", 0.3473, 0.3392, 0.7042], ["O", 0.3401, 0.1731, 0.6755], ["O", 0.9831, 0.8679, 0.7291], ["O", 0.1396, 0.148, 0.8412], ["N", 0.1402, 0.5516, 0.7978], ["Ti", 0.8802, 0.6499, 0.8727], ["O", 0.4115, 0.3695, 0.7863], ["Ti", 0.8449, 0.33, 0.6975], ["Ti", 0.9549, 0.3823, 0.8187], ["N", 0.8903, 0.4679, 0.8508], ["O", 0.3794, 0.2992, 0.8792], ["N", 0.477, 0.1435, 0.7794], ["Ti", 0.163, 0.6602, 0.9382], ["N", 0.1195, 0.0932, 0.9044], ["O", 0.4637, 0.1374, 0.9083], ["Ti", 0.3606, 0.1832, 0.8047], ["O", 0.8507, 0.3448, 0.911], ["O", 0.3285, 0.1686, 0.962], ["Ti", 0.0085, 0.0549, 0.8071], ["O", 0.676, 0.667, 0.7297], ["N", 0.2161, 0.5818, 0.9021], ["Ti", 0.8331, 0.1712, 0.7602], ["O", 0.4234, 0.5732, 0.8407], ["Tb", 0.6741, 0.1278, 0.927], ["O", 0.8724, 0.0692, 0.7332], ["Ti", 0.8454, 0.0091, 0.6928], ["O", 0.2199, 0.9172, 0.9063], ["Ti", 0.8256, 0.4891, 0.9348], ["O", 0.5606, 0.8339, 0.8933], ["Ti", 0.0512, 0.5617, 0.7597], ["O", 0.171, 0.0405, 0.7922], ["O", 0.331, 0.4811, 0.728], ["Ti", 0.5418, 0.0296, 0.8008], ["O", 0.4709, 0.5558, 0.8974], ["O", 0.6863, 0.5882, 0.7828], ["Tb", 0.3185, 0.3595, 0.9253], ["O", 0.8174, 0.6427, 0.9608], ["N", 0.8386, 0.1732, 0.676], ["Ti", 0.6926, 0.979, 0.8665], ["O", 0.7236, 0.2341, 0.7336], ["O", 0.1557, 0.8331, 0.6739], ["O", 0.4718, 0.9791, 0.6767], ["N", 0.5142, 0.3751, 0.7284], ["O", 0.3691, 0.8456, 0.793], ["Ti", 0.3083, 0.0936, 0.8785], ["Tb", 0.5044, 0.1586, 0.713], ["Ti", 0.3833, 0.6713, 0.8781], ["O", 0.8913, 0.3864, 0.7767], ["O", 0.867, 0.9998, 0.8448], ["O", 0.0091, 0.4878, 0.6745], ["O", 0.2979, 0.7248, 0.8472], ["O", 0.0156, 0.3916, 0.7282], ["O", 0.8424, 0.064, 0.9032], ["O", 0.1469, 0.3044, 0.9623], ["Ti", 0.9869, 0.1472, 0.9376], ["O", 0.1944, 0.3571, 0.6754], ["Tb", 0.17, 0.8379, 0.8134], ["O", 0.5671, 0.3599, 0.8342], ["Tb", 0.6644, 0.6918, 0.9281], ["N", 0.0075, 0.0104, 0.6755], ["O", 0.506, 0.4893, 0.6747], ["Ti", 0.3532, 0.0267, 0.9414], ["N", 0.4876, 0.9996, 0.9603], ["Ti", 0.4933, 0.5204, 0.7589], ["O", 0.3148, 0.6683, 0.6745], ["O", 0.7023, 0.636, 0.8542], ["Tb", 0.6814, 0.7573, 0.8137], ["Ti", 0.6857, 0.5336, 0.7031], ["O", 0.846, 0.1614, 0.9626], ["O", 0.9934, 0.6177, 0.9056], ["Ti", 0.1836, 0.5045, 0.7054], ["Ti", 0.6904, 0.297, 0.8514], ["O", 0.8827, 0.8758, 0.788], ["O", 0.6836, 0.8544, 0.6748], ["N", 0.0091, 0.5243, 0.9603], ["N", 0.9934, 0.9937, 0.959], ["O", 0.0226, 0.3208, 0.8527], ["O", 0.6629, 0.8355, 0.962], ["N", 0.3577, 0.0589, 0.8399], ["O", 0.6641, 0.0176, 0.7733], ["N", 0.2025, 0.6648, 0.7282], ["Ti", 0.337, 0.6684, 0.8084], ["Ti", 0.024, 0.1495, 0.8724], ["O", 0.4945, 0.5007, 0.96], ["O", 0.0063, 0.7849, 0.8486], ["O", 0.6903, 0.3305, 0.9608], ["O", 0.7113, 0.5038, 0.9047], ["Ti", 0.1367, 0.9977, 0.7064], ["Ti", 0.5104, 0.4784, 0.8601], ["N", 0.7255, 0.2282, 0.817], ["O", 0.6593, 0.1254, 0.8742], ["N", 0.6885, 0.3427, 0.6787]]}, "definitions": "The barrier for holes is the channel's valence edge less the insulator's, and that for electrons is the insulator's conduction edge less the channel's. By our own rule, the glass's valence edge passes over one filled level for every 20 anions, which in oxides usually puts it 0.2 to 0.7 eV under the highest, and with nitrogen can put it further. Its conduction edge passes over up to as many empty levels that are spread over fewer than ten atoms.", "run_times": ["r²SCAN and HSE06 on the channel's crystal in our DFT code (8 atoms): 8 s on 16 vCPUs (Intel Xeon).", "melt, quench and vibrations of the glass with PET-MAD, 6 runs (109 atoms): 2,028 to 2,793 s each on 4 vCPUs (AMD EPYC).", "r²SCAN relaxation of the glass in our DFT code, 6 runs (109 atoms): 340 to 1,293 s each on 16 vCPUs (Intel Xeon).", "levels of the glass in our DFT code, once with HSE06 and twice with dielectric-dependent PBE0, 6 runs (109 atoms): 410 to 664 s each on 16 vCPUs (Intel Xeon).", "melt and quench of the insulator on the channel with PET-MAD, 10 runs (277 atoms): 1,027 to 2,147 s each on 16 vCPUs (AMD EPYC).", "r²SCAN relaxation of the stack in our DFT code, 10 runs (373 atoms): 274 to 727 s each on 16 vCPUs (Intel Xeon)."]}